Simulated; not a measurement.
{"formula": "Y6AuS5", "space_group": "C2/m", "property": "surface energy and work function", "of": {"face": "(0 0 1)", "terminations": ["3 Y, with 3 S at 1.61 Å beneath it as cut", "AuS2, with 3 Y at 1.62 Å beneath it as cut"]}, "method": {"name": "r²SCAN on a slab", "program": "dft", "known_error": "In our r²SCAN tests, work functions were 0.2 eV too low on average and up to 0.7 (37 faces of 16 crystals), and five elements' mean surface energies within 21% of measurement; compounds' are untested."}, "notes": ["The surface stress is rough: in our test on one face of a metal, it went from 0.8 to 1.9 N/m with the mesh and the thickness.", "The cut breaks 14.7 Y–S (2.79 to 2.80 Å) and 7.3 Y–Au (2.83 Å) bonds per nm², for the two new faces together.", "The slab's two sides differ, so its energy and stress are their means, and any pair of numbers is in the order of the terminations.", "The slab is bare and stoichiometric. A learned potential (PET-OMat) chose its cut and starting positions, from which r²SCAN relaxed it, with its middle held. A reconstruction may have been missed, and no other thickness was tried.", "The values leave out spin–orbit coupling."], "structure": {"cell": {"a": 6.866, "b": 11.893, "c": 6.857, "beta": 109.41}, "sites": [["Y", "4i", 0.2534, 0, 0.7479], ["Y", "8j", 0.2484, 0.3311, 0.7494], ["Au", "2a", 0, 0, 0], ["S", "2d", 0, 0.5, 0.5], ["S", "4g", 0, 0.3343, 0], ["S", "4h", 0, 0.1683, 0.5]], "relaxed_in": "r²SCAN", "starting_structure": "a calculated one from the Alexandria database", "slab": {"atoms": 24, "thickness_A": 12.9, "surface_cell": {"a": 6.87, "b": 6.87, "gamma": 60.0}}}, "values": {"mean_surface_energy_J_per_m2": 1.39, "work_function_eV": [3.86, 4.38], "mean_tensile_surface_stress_averaged_over_directions_N_per_m": 1.0, "outer_atoms_move_out_from_slab_middle_A": [{"Y": -0.11}, {"S": -0.18, "Au": 0.11}]}, "ground_state": {"method": "r²SCAN", "program": "dft", "energy_above_hull_meV_per_atom": 0, "magnetic_order": "none"}, "notes_on_the_results": {"notes": ["Another cut of this face gives 1.35 J/m², as the mean of its two sides.", "Another cut of this face gives 1.36 J/m²."]}, "run_times": {"this_property": ["The learned potential PET-OMat, first guess at the structure, which DFT may not use (12 atoms): 6 s on 4 vCPUs (AMD EPYC).", "The learned potential PET-OMat, screening and relaxations of candidate slabs, 3 runs (at most 112 atoms): from 29 s (1 face) to 3.0 min (17 faces) on 16 vCPUs (AMD EPYC), summing to 4.2 min.", "r²SCAN relaxation in a fixed cell, 5 runs (cell with vacuum): from 43 s (24 atoms, 36 k-points, 4 steps) to 3.6 min (48 atoms, 24 k-points, 5 steps) on 16 vCPUs (Intel Xeon), summing to 12 min.", "r²SCAN single point, 10 runs: from 18 s (12 atoms, 840 k-points) to 2.8 min (48 atoms, 40 k-points, cell with vacuum) on 16 vCPUs, summing to 12 min.", "Together these used 7.4 vCPU-hours.", "These runs were for 5 cuts of its faces together."]}}